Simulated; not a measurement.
{"formula": "C12H14CaN4O8", "space_group": "C2/c", "property": "electric field gradients and quadrupole couplings", "method": {"name": "r²SCAN+rVV10", "program": "dft", "known_error": "In our tests on 74 crystals, 83 quadrupole couplings of various elements lay typically 10% from the measured ones, and within 25% four times in five, though small ones can be far off."}, "notes": ["The gradients are for atoms at rest. Vzz is the tensor's principal value of largest size. A coupling is the size of eQVzz/h, for the isotope's tabulated quadrupole moment Q (Stone, IAEA, INDC(NDS)-0833, 2021). A site's number counts its element's sites in the structure's order.", "Our tests had no ²H, and no ¹⁴N in a molecule. Where water or a CH₃, NH₃ or NH₄ group turns, a measured coupling is an average, and can be far smaller.", "The remaining notes are on the crystal's structure and ground state.", "In a crystal of molecules, the gap in r²SCAN+rVV10 was typically 35 to 45% narrower than by G₀W₀ in our tests."], "caution": "Some of these results are doubtful; see the notes after them.", "values": {"sites": {"Ca": {"Vzz_1e21_V_per_m2": 0.88, "asymmetry": 0.96, "isotope": "43Ca", "quadrupole_coupling_size_MHz": 0.867, "highest_NQR_line_MHz": 0.167}, "C1": {"Vzz_1e21_V_per_m2": 2.97, "asymmetry": 0.78}, "C2": {"Vzz_1e21_V_per_m2": 3.05, "asymmetry": 0.02}, "C3": {"Vzz_1e21_V_per_m2": 3.84, "asymmetry": 0.06}, "C4": {"Vzz_1e21_V_per_m2": 2.95, "asymmetry": 0.62}, "C5": {"Vzz_1e21_V_per_m2": 2.77, "asymmetry": 0.09}, "C6": {"Vzz_1e21_V_per_m2": 3.9, "asymmetry": 0.22}, "O1": {"Vzz_1e21_V_per_m2": 21.6, "asymmetry": 0.76, "isotope": "17O", "quadrupole_coupling_size_MHz": 13.4, "highest_NQR_line_MHz": 3.68}, "O2": {"Vzz_1e21_V_per_m2": -15.9, "asymmetry": 0.98, "isotope": "17O", "quadrupole_coupling_size_MHz": 9.82, "highest_NQR_line_MHz": 2.6}, "O3": {"Vzz_1e21_V_per_m2": 21.5, "asymmetry": 0.76, "isotope": "17O", "quadrupole_coupling_size_MHz": 13.3, "highest_NQR_line_MHz": 3.66}, "O4": {"Vzz_1e21_V_per_m2": 20.9, "asymmetry": 0.83, "isotope": "17O", "quadrupole_coupling_size_MHz": 12.9, "highest_NQR_line_MHz": 3.51}, "N1": {"Vzz_1e21_V_per_m2": -8.54, "asymmetry": 0.16, "Vzz_axis": "at 60° to its shortest bond (to C)", "isotope": "14N", "quadrupole_coupling_size_MHz": 4.22, "highest_NQR_line_MHz": 3.34}, "N2": {"Vzz_1e21_V_per_m2": -0.31, "asymmetry": 0.39, "Vzz_axis": "at 82° to its shortest bond (to O)", "isotope": "14N", "quadrupole_coupling_size_MHz": 0.155, "highest_NQR_line_MHz": 0.131}, "H1": {"Vzz_1e21_V_per_m2": 2.8, "asymmetry": 0.06, "isotope": "2H", "quadrupole_coupling_size_MHz": 0.194, "highest_NQR_line_MHz": 0.148}, "H2": {"Vzz_1e21_V_per_m2": 2.78, "asymmetry": 0.08, "isotope": "2H", "quadrupole_coupling_size_MHz": 0.192, "highest_NQR_line_MHz": 0.148}, "H3": {"Vzz_1e21_V_per_m2": 2.83, "asymmetry": 0.05, "isotope": "2H", "quadrupole_coupling_size_MHz": 0.195, "highest_NQR_line_MHz": 0.149}, "H4": {"Vzz_1e21_V_per_m2": 2.56, "asymmetry": 0.09, "isotope": "2H", "quadrupole_coupling_size_MHz": 0.177, "highest_NQR_line_MHz": 0.137}, "H5": {"Vzz_1e21_V_per_m2": 3.14, "asymmetry": 0.17, "isotope": "2H", "quadrupole_coupling_size_MHz": 0.217, "highest_NQR_line_MHz": 0.172}, "H6": {"Vzz_1e21_V_per_m2": 2.82, "asymmetry": 0.08, "isotope": "2H", "quadrupole_coupling_size_MHz": 0.195, "highest_NQR_line_MHz": 0.15}, "H7": {"Vzz_1e21_V_per_m2": 2.64, "asymmetry": 0.09, "isotope": "2H", "quadrupole_coupling_size_MHz": 0.182, "highest_NQR_line_MHz": 0.141}}}, "structure": {"cell": {"a": 13.419, "b": 8.24, "c": 15.647, "beta": 113.36}, "sites": [["Ca", "4e", 0, 0.152, 0.25], ["C", "8f", -0.0015, 0.2132, 0.0329], ["C", "8f", 0.0278, 0.275, 0.5556], ["C", "8f", 0.1085, 0.3928, 0.5882], ["C", "8f", 0.1298, 0.3712, 0.4437], ["C", "8f", 0.1597, 0.4419, 0.5313], ["C", "8f", 0.1866, 0.4229, 0.3826], ["O", "8f", 0.1042, 0.0884, 0.8308], ["O", "8f", 0.1453, 0.3363, 0.2974], ["O", "8f", 0.1381, -0.0003, 0.2146], ["O", "8f", 0.2248, 0.2102, 0.7935], ["N", "8f", 0.0514, 0.2593, 0.4116], ["N", "8f", 0.156, 0.101, 0.7794], ["H", "8f", 0.0154, 0.2332, 0.903], ["H", "8f", 0.0625, 0.1237, 0.062], ["H", "8f", 0.1301, 0.446, 0.6566], ["H", "8f", 0.1763, 0.446, 0.8697], ["H", "8f", 0.2009, 0.3272, 0.2712], ["H", "8f", 0.222, 0.5347, 0.5528], ["H", "8f", 0.2739, 0.4009, 0.419]], "relaxed_in": "r²SCAN+rVV10", "starting_structure": "a measured one from the Crystallography Open Database"}, "ground_state": {"method": "r²SCAN+rVV10", "program": "dft", "energy_above_hull_meV_per_atom": 411, "magnetic_order": "none"}, "notes_on_the_results": {"notes": ["By Löwdin's projections, N1's p orbital along the axis of Vzz holds 1.57 electrons, and the two across it 1.18 each on average; N2's p orbital along the axis of Vzz holds 1.16 electrons, and the two across it 0.98 each on average. These counts move charge from anions to cations, so they compare only between sites with like neighbours, and to about 0.03 electron. In our tests such counts followed large changes of a gradient, but not always those of about 10%.", "Where the asymmetry is near 1, Vzz's sign and axis say little.", "The remaining notes are on the crystal's structure and ground state.", "Its volume ends 6% smaller than in the measured structure from which it began. The calculation leaves out thermal and zero-point expansion."]}, "run_times": {"this_property": ["r²SCAN+rVV10 single point with electric field gradients (78 atoms, 64 k-points): 30 s on 16 vCPUs (AMD EPYC).", "r²SCAN+rVV10 single point (78 atoms, 64 k-points): 34 s on 16 vCPUs (AMD EPYC).", "Together these used 17 vCPU-minutes."]}}